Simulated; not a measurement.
{"material": "rock-salt ZnO with 1 Be for Zn in 16 formula units, stress-free", "wanted": "its permittivity, soft modes and gap, as a capacitor's dielectric", "series": ["rock-salt MO with 1 Be for M in 16 formula units, stress-free: M changes", "rock-salt ZnO with n times 1 Be for Zn, with its cations in a quasi-random order, stress-free: the share changes"], "method": "Plane-wave PAW DFT in VASP 6.6.1 (a patched build, r10), at 0 K and without spin, in a neutral periodic cell, Zn₁₅BeO₁₆. It has a cutoff of 600 eV, mostly the GW potentials, a correction for Pulay stress, and 16 k-points, moved a quarter of a step off Γ. The learned potential PET-MAD searched for distortions from 34 shaken starts, and PBEsol relaxed its lowest 2 minima and went on from the lowest. Each functional relaxed the atoms and the lattice itself, and went on downhill wherever a vibration at Γ was unstable, alone or with a strain, whose stiffness was taken from the learned potential. So only distortions with this cell's period were tried. Force constants are by central differences: along all 93 directions in PBEsol, and along the soft and polar ones (13 in r²SCAN+rVV10 and 12 in the LDA) in the others, with PBEsol's between the rest. Optical permittivities and Born charges are by perturbation theory, which VASP doesn't have for meta-GGAs. So each permittivity that is labelled r²SCAN+rVV10 has that functional's structure and forces, but PBEsol's optical part and Born charges on that structure. For fields of 1 MV/cm, the atoms are relaxed at fixed strain under the field's forces on their zero-field Born charges, with the symmetry that the field leaves. Gaps are on a finer mesh through Γ. A hybrid's is for the r²SCAN+rVV10 structure, as PBEsol's gap there plus the hybrid's change from it on a coarse mesh. The dielectric-dependent hybrid is PBE0 with its share of exact exchange set to 1 over PBEsol's mean optical permittivity there. In r²SCAN+rVV10 the force on an atom of Zn has a numerical ripple as it crosses the real-space grid. That was measured by sliding the whole crystal rigidly, at one k-point, and taken off the force constants, though some of it remains in the structure and in the values in a field. ", "definitions": "Permittivities are relative and at fixed strain, for one domain with classical ions at 0 K, and have no part from moving walls, hopping defects or carriers. a, b and c are the conventional axes of the ideal rock-salt structure, as this cell deforms them. Where it shears them, values along a, b and c are along the three perpendicular directions that lie nearest to them. A mean is a third of the trace. A numerical range is for every force constant being 0.1 eV/Å² stiffer or softer, and a permittivity is given as over a value where a direction that carries a dipole is too flat to resolve. The permittivity between two fields is the change in electric displacement over the change in field, each applied to the relaxed cell. An axis's soft mode is the lowest transverse vibration that gives at least a tenth of the ions' permittivity along it, or else the one that gives most. Where several give about a tenth, a slight change in the forces can change which that is. A negative frequency is an imaginary one. A polar distortion is one that allows a polarisation which the ions on their ideal sites wouldn't, and may be only a dopant's off-centring. Shifts are from the nearest ideal sites, less the anions' mean shift. Their polarisation has no part from the electrons, and includes that of the atoms that move around a dopant or vacancy, which isn't ferroelectricity. Space groups hold within 0.012 Å, and coordinations are Hoppe's effective ones. A cell's framework is the bonds of the cations on Zn's sites, up to 1.3 times each one's mean length. The cell counts as its phase while it keeps most of the ideal framework's bonds, gains few others, and keeps roughly its shape, so it may be tilted, distorted, or rebuilt around a dopant.", "known_errors": ["Against measurements, where the first method is judged by marks that were set beforehand. In these checks alone, a cell with any polar distortion counts as having a 1/ε of 0, since none of the measured crystals is ferroelectric.", "1/ε of rock-salt oxides at room temperature, in r²SCAN+rVV10, PBEsol and the LDA: 4 values are off by a mean 20%, 32% and 29%, or with signs −18%, −32% and −27% (mark 20%). That passes.", "1/ε between undoped oxides or their axes, in r²SCAN+rVV10, PBEsol and the LDA: 20 changes are off by 23%, 24% and 26% of their mean size (mark 50%); the sign is right in 20, 20 and 20 of 20 (mark 80%). That passes. Scored again afterwards, with each polar cell's own permittivity: 20 changes are off by 24%, 26% and 26% of their mean size; the sign is right in 20, 19 and 20 of 20.", "1/ε with doping or alloying, in rutile, perovskites and MgO, where Al in rutile has only a sign, in r²SCAN+rVV10, PBEsol and the LDA: 7 changes are off by 132%, 122% and 136% of their mean size (mark 50%); the sign is right in 8, 5 and 7 of 10 (mark 80%). That misses. Scored again afterwards, with each polar cell's own permittivity: 7 changes are off by 62%, 72% and 63% of their mean size; the sign is right in 8, 6 and 7 of 10.", "The permittivity in a field has no check against measurements for such oxides.", "Undoped oxides' soft modes at room temperature, in r²SCAN+rVV10, PBEsol and the LDA: 11 values are off by a mean 17%, 27% and 15%, or with signs −14%, −27% and −9% (mark 15%). That misses.", "Undoped oxides' lattice constants at room temperature, in r²SCAN+rVV10, PBEsol and the LDA: 12 values are off by a mean 0.2%, 0.3% and 1.2%, or with signs −0.2%, −0.3% and −1.2% (mark 0.5%). That passes.", "Undoped oxides' optical permittivity, which for the first method is PBEsol's on its structure, in r²SCAN+rVV10, PBEsol and the LDA: 7 values are off by a mean 15%, 16% and 15%, or with signs 15%, 16% and 15% (mark 10%). That misses.", "Undoped oxides' gaps, mostly optical ones, in HSE06, the dielectric-dependent hybrid, r²SCAN+rVV10, PBEsol and the LDA: 18 values are off by a mean 8%, 6%, 29%, 42% and 40%, or with signs −2.6%, 3.0%, −29%, −42% and −40% (mark 10%); 11 changes are off by 38%, 20%, 38%, 48% and 43% of their mean size (mark 50%); the sign is right in 10, 11, 10, 9 and 10 of 11 (mark 80%). That passes.", "A finer k-mesh moved a soft mode's force constant by up to 0.1 eV/Å² in rutile, anatase and SrTiO₃, which is about 3% of a permittivity of 100, and 30% of one of 1,000. Equivalent axes can differ by as much. Four cases were repeated whole on finer meshes, which moved their gaps by under 1%.", "In the first 63 repeats in Quantum ESPRESSO, with other potentials, PBEsol's 1/ε differed by a median 3%. Soft crystals differed more: KTaO₃'s permittivity was about 330 here and 2,500 there, and BaO's 109 and 75.", "A doped cell is one arrangement, and not an average over them. So the arrangement, and the cell's shape, can decide the sign of a change, and of a trend with the share.", "The learned potential slightly favours polar forms. Of the first 135 cells that were searched again from another seed, two ended lower, by 1 and 4 meV per formula unit. "], "doubts": ["Some of these results are doubtful; see the notes after them."], "static_permittivity_along_a_b_c": {"r²SCAN+rVV10": [21.9, 21.9, 21.9], "PBEsol": [25.9, 25.9, 25.9], "LDA": [23.7, 23.7, 23.7]}, "mean_static_permittivity": {"r²SCAN+rVV10": 21.9, "PBEsol": 25.9, "LDA": 23.7}, "principal_static_permittivities": {"r²SCAN+rVV10": [21.4, 22.1, 22.1], "PBEsol": [24.7, 26.5, 26.5], "LDA": [23.0, 24.0, 24.0]}, "optical_permittivity_along_a_b_c": {"PBEsol on the r²SCAN+rVV10 structure": [5.22, 5.22, 5.22], "PBEsol": [5.25, 5.25, 5.25], "LDA": [5.07, 5.07, 5.07]}, "along c (the most polarisable axis in PBEsol)": {"static_permittivity's_numerical_range": {"r²SCAN+rVV10": [21.5, 22.2], "PBEsol": [25.3, 26.6], "LDA": [23.2, 24.2]}, "permittivity_between_fields_of_±1_MV_per_cm": {"r²SCAN+rVV10": 21.9, "PBEsol": 25.9, "LDA": 23.7}, "polarisation_gained_in_each_field_uC_per_cm2": {"r²SCAN+rVV10": [1.84, 1.86], "PBEsol": [2.19, 2.22], "LDA": [2.0, 2.02]}, "energy_stored_in_each_field_J_per_cm3": {"r²SCAN+rVV10": [0.85, 0.98], "PBEsol": [1.09, 1.12], "LDA": [1.0, 1.02]}}, "soft_mode_along_a_b_c_per_cm": {"r²SCAN+rVV10": [270, 270, 270], "PBEsol": [168, 168, 168], "LDA": [177, 177, 177]}, "its_share_of_the_ions'_permittivity": {"r²SCAN+rVV10": [0.23, 0.23, 0.23], "PBEsol": [0.13, 0.13, 0.13], "LDA": [0.11, 0.11, 0.11]}, "the_cell's_lowest_and_highest_optical_vibration_per_cm": {"PBEsol": [78, 742]}, "gap_eV": {"r²SCAN+rVV10": 1.67, "PBEsol": 0.99, "LDA": 1.23, "HSE06": 2.9, "dielectric-dependent hybrid": 3.01}, "dielectric-dependent_hybrid's_share_of_exact_exchange": 0.191, "space_group": {"r²SCAN+rVV10": "R3m, with a polar distortion", "PBEsol": "R3m, with a polar distortion", "LDA": "R3m, with a polar distortion"}, "a_b_c_A": {"r²SCAN+rVV10": [4.251, 4.251, 4.251], "PBEsol": [4.259, 4.259, 4.259], "LDA": [4.208, 4.208, 4.208]}, "angles_deg": {"r²SCAN+rVV10": [90.3, 89.7, 90.3], "PBEsol": [90.3, 89.7, 90.3], "LDA": [90.3, 89.7, 90.3]}, "volume_per_formula_unit_A3": {"r²SCAN+rVV10": 19.21, "PBEsol": 19.32, "LDA": 18.63}, "mean_polar_shift_of_Zn_along_a_b_c_A": {"r²SCAN+rVV10": [0.035, -0.035, 0.035], "PBEsol": [0.038, -0.038, 0.038], "LDA": [0.036, -0.036, 0.036]}, "polarisation_of_the_ions'_shifts_by_formal_charges_uC_per_cm2": {"r²SCAN+rVV10": 17.2, "PBEsol": 17.9, "LDA": 17.4}, "what_explains_them_in_r²SCAN+rVV10": {"by_element": {"Zn": {"mean_bond_A": 2.123, "shortest_bond_A": 2.04, "coordination": 5.9, "largest_shift_A": 0.12, "mean_PBEsol_born_charge_along_a_b_c_e": [2.38, 2.38, 2.38]}, "Be": {"mean_bond_A": 1.615, "shortest_bond_A": 1.615, "coordination": 3.0, "largest_shift_A": 0.74, "mean_PBEsol_born_charge_along_a_b_c_e": [2.06, 2.06, 2.06]}, "O": {"largest_shift_A": 0.19, "mean_PBEsol_born_charge_along_a_b_c_e": [-2.36, -2.36, -2.36]}}, "framework's_bonds": {"ideal": 96, "lost": 3, "new": 0}, "valence_edge": {"over_the_mean_potential_at_the_oxygen_cores_eV": 122.93, "elements'_shares": {"O": 0.68, "Zn": 0.32}}, "conduction_edge": {"over_the_mean_potential_at_the_oxygen_cores_eV": 124.6, "elements'_shares": {"Zn": 0.6, "O": 0.38}}}, "changes": {"from": "rock-salt ZnO, stress-free", "1000 over the mean static permittivity": {"r²SCAN+rVV10": 0.5, "PBEsol": 0.3, "LDA": 0.6, "methods_agree_on_the_sign": "too close to tell"}, "the permittivity between fields of ±1 MV/cm along the most polarisable axis": {"r²SCAN+rVV10": -0.1, "PBEsol": -0.2, "LDA": -0.4, "methods_agree_on_the_sign": "too close to tell"}, "the gap, in eV": {"r²SCAN+rVV10": 0.11, "PBEsol": 0.13, "LDA": 0.12, "HSE06": 0.12, "dielectric-dependent hybrid": 0.16, "methods_agree_on_the_sign": "yes"}}, "r²SCAN+rVV10_structure": {"cell_A": [[4.251, 4.227, 4.251], [4.227, 4.251, -4.251], [-4.276, 4.276, -4.276]], "fractional_positions": {"Zn": "0.2500 0.9916 0.7452; 0.0062 0.2500 0.2440; 0.0069 0.9998 0.0070; 0.9998 0.7433 0.7568; 0.9916 0.5084 0.4868; 0.5084 0.2500 0.7452; 0.2500 0.4938 0.2440; 0.2500 0.7482 0.5010; 0.4938 0.0062 0.4878; 0.7433 0.0069 0.2500; 0.7518 0.2500 0.5010; 0.7567 0.5002 0.7568; 0.4931 0.7567 0.2500; 0.5002 0.4931 0.0070; 0.7482 0.7518 0.9991", "Be": "0.2500 0.2500 0.9072", "O": "0.0017 0.9948 0.5086; 0.0262 0.2500 0.7713; 0.9895 0.5105 0.0021; 0.4738 0.0262 0.9951; 0.2500 0.9895 0.2626; 0.5052 0.4983 0.5086; 0.9948 0.7535 0.2534; 0.2500 0.4738 0.7713; 0.2500 0.2500 0.5008; 0.5105 0.2500 0.2626; 0.7535 0.0017 0.7569; 0.4983 0.7465 0.7569; 0.2500 0.7487 0.0029; 0.7465 0.5052 0.2534; 0.7513 0.2500 0.0029; 0.7487 0.7513 0.5015"}}, "notes_on_the_results": {"doubts": ["In PBEsol the gap is under 1 eV, where a functional's error in it weighs heavily on the permittivity."]}, "run_times": ["a search with the learned potential PET-MAD, 4 runs (8 to 32 atoms): 34 to 88 s each on 16 vCPUs (AMD EPYC, Intel Xeon).", "PBEsol relaxation in VASP, 5 runs (32 atoms): 53 to 588 s each on 32 vCPUs (AMD EPYC, Intel Xeon).", "PBEsol forces on displaced atoms in VASP, 3 runs (32 atoms): 814 to 1,048 s each on 32 vCPUs (AMD EPYC, Intel Xeon).", "r²SCAN+rVV10 relaxation in VASP, 3 runs (32 atoms): 641 to 2,337 s each on 32 vCPUs (Intel Xeon).", "PBEsol permittivity and Born charges by perturbation theory in VASP, 2 runs (32 atoms): 967 to 1,188 s each on 32 vCPUs (AMD EPYC, Intel Xeon).", "r²SCAN+rVV10 forces on displaced atoms in VASP, 4 runs (32 atoms): 693 to 981 s each on 32 vCPUs (AMD EPYC, Intel Xeon).", "r²SCAN+rVV10 forces on a crystal that slides across the grid in VASP, 5 runs (32 atoms): 1,080 to 1,518 s each on 16 vCPUs (AMD EPYC).", "r²SCAN+rVV10 relaxation under constant forces in VASP, 2 runs (32 atoms): 1,046 to 1,145 s each on 32 vCPUs (AMD EPYC).", "r²SCAN+rVV10 levels on a fine mesh in VASP (32 atoms): 512 s on 32 vCPUs (AMD EPYC).", "PBEsol relaxation under constant forces in VASP, 2 runs (32 atoms): 170 to 212 s each on 32 vCPUs (Intel Xeon).", "PBEsol levels on a fine mesh in VASP, 3 runs (32 atoms): 167 to 191 s each on 32 vCPUs (Intel Xeon).", "LDA relaxation in VASP, 2 runs (32 atoms): 77 to 649 s each on 32 vCPUs (AMD EPYC, Intel Xeon).", "LDA forces on displaced atoms in VASP (32 atoms): 515 s on 32 vCPUs (Intel Xeon).", "LDA permittivity and Born charges by perturbation theory in VASP (32 atoms): 1,196 s on 32 vCPUs (Intel Xeon).", "LDA relaxation under constant forces in VASP, 2 runs (32 atoms): 187 to 193 s each on 32 vCPUs (Intel Xeon).", "LDA levels on a fine mesh in VASP (32 atoms): 244 s on 32 vCPUs (Intel Xeon).", "HSE06 single point in VASP, 4 runs (8 to 32 atoms): 30 to 1,742 s each on 32 vCPUs (AMD EPYC, Intel Xeon).", "dielectric-dependent hybrid single point in VASP (32 atoms): 1,884 s on 32 vCPUs (AMD EPYC).", "PBEsol relaxation in VASP, 4 runs (8 atoms): 9 to 22 s each on 16 vCPUs (AMD EPYC).", "r²SCAN+rVV10 relaxation in VASP, 2 runs (8 atoms): 57 to 81 s each on 16 vCPUs (Intel Xeon).", "LDA relaxation in VASP, 2 runs (8 atoms): 5 to 22 s each on 16 vCPUs (AMD EPYC, Intel Xeon).", "PBEsol levels on a fine mesh in VASP, 2 runs (8 atoms): 25 to 85 s each on 16 vCPUs (AMD EPYC)."]}